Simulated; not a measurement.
{"material": "amorphous SiO₂/largely crystalline HfO₂ with an oxide layer of 50% Sr and 50% Ta", "family": "dipole layers between amorphous silica and largely crystalline hafnia", "design": {"dopant": "Ta", "codopant": "Sr", "share": 50}, "added_cations_1e14_per_cm2": {"Sr": 3.63, "Ta": 3.63}, "method": "Learned potentials made this structure. NEP89 quenched the two films, and PET-MAD relaxed them, and then, with every mass set to 25 u, melted the middle of the stack at 5000 K, held it at 3200 K for 4.5 ps, cooled it to 1400 K in 9 ps and then to 100 K, and relaxed it. r²SCAN at 500 eV (PAW, Γ point, dipole correction) then relaxed it for up to 12 steps, towards 0.12 eV/Å. Atoms tagged 0 stayed where the potentials put them, and those tagged 2 moved as one body. The undoped stacks' and crystalline oxides' values were calculated beforehand in the DFT code, with the same PAW files. A threshold shift is the vacuum step of a blank, which is the same stack with a layer of HfO₂, less this stack's.", "check_against_measurements": "This method missed its check: for six elements, differences between mean shifts were 0.32 V off, where 0.25 was allowed and predicting no change gives 0.44. That supports a large change's direction, and not its size. The other quantities are unchecked. Measured with Sr alone, in other stacks: the most negative of five caps of unknown dose (Kirsch et al., Applied Physics Letters, 2008), whose shifts were 0.25 to 0.6 V in size (Sivasubramani et al., VLSI Symposium 2007).", "limits": "There is no silicon channel, gate metal or fixed charge, and the layer was put at the interface by hand. The potentials have no explicit long-range electrostatics. PET-MAD's energies favour large dipoles more than r²SCAN's do, so it probably exaggerates differences between layers. The slab's free faces can set its gap. The melt's height is fixed by an assumed volume for each oxide, which the added thickness mostly repeats.", "note": "This is one small glass. Its step scatters from glass to glass by 0.6 to 1.2 V, depending on the layer, so only the mean of many is a prediction. A state's shares are as the DFT code divides it among the atoms, and another division would give other shares.", "zero_of_the_shifts": "The blank only adds HfO₂ to HfO₂, which should shift nothing, yet its vacuum step lies 0.26 ± 0.05 V from that of the stack with no layer, for an unknown cause. So the zero of these shifts is unsure by about that much, and those from the blank were mostly more negative than the measured ones.", "threshold_shift_of_all_cells_V": {"mean": -0.627, "standard_error": 0.074, "cells": 128, "mean_from_the_stack_with_no_layer": -0.362}, "r2SCAN": {"vacuum_step_hafnia_less_silica_eV": 0.986, "slab_gap_eV": 3.029, "highest_filled_state_shares": {"O": 0.96, "Si": 0.0, "Hf": 0.04, "Sr": 0.0, "Ta": 0.0}, "lowest_empty_state_shares": {"O": 0.68, "Si": 0.3, "Hf": 0.0, "Sr": 0.01, "Ta": 0.01}, "threshold_shift_V": -1.961, "largest_force_left_eV_per_angstrom": 0.11, "dopants": {"Sr": {"effective_coordination_number": 4.59, "oxygen_bond_angstrom": 2.495, "share_of_its_oxygens_on_Si": 0.5, "share_of_its_oxygens_on_Hf": 0.38}, "Ta": {"effective_coordination_number": 4.82, "oxygen_bond_angstrom": 1.937, "share_of_its_oxygens_on_Si": 0.26, "share_of_its_oxygens_on_Hf": 0.58}}, "Si_O_Si_bridges": 43, "oxygens_on_one_Si": 10, "O_O_bonds": 0}, "structure_from_the_learned_potentials": {"cell_angstrom": [10.5, 10.5, 30.0], "elements": "O O O O O O Si O Si Si Si O O O O O Si Si Si O O O O O O Si Si Si O O O Si O O O O Si O O O O Si O O O O Si Si O O Si Si O O Si O O O O O Si Si Si Si O O O Si O O O Si O O Hf O O Hf O Hf O O O Hf O Hf O O O O Hf O Hf Hf Hf Hf O O O O O O Hf O O O Hf O Hf O O O O Hf O O Hf Hf O O O Hf O O Hf O Hf O O O Hf Hf O O O Hf Hf O O O O Hf O O O O O Sr O Sr Sr O Ta O O O Ta Ta Sr O O O Ta O O O", "tags": "1011100110110100010100100110001000010111100100001000111100111110010101012111221222212211122121112112112221111211222212122112211221112212211122211111111111111111111111", "positions_angstrom": [[8.074, 2.695, 10.154], [5.072, 6.774, 6.746], [7.46, 5.452, 9.982], [5.483, 4.74, 15.949], [0.687, 5.354, 12.27], [7.881, 7.636, 6.409], [1.552, 8.604, 6.751], [7.483, 7.924, 10.985], [4.224, 5.323, 10.059], [4.148, 9.952, 6.584], [3.822, 9.743, 14.534], [5.186, 6.595, 10.334], [2.979, 3.093, 6.653], [2.951, 2.866, 12.402], [3.766, 5.393, 8.476], [9.77, 1.144, 8.841], [4.413, 2.364, 6.885], [7.484, 9.539, 11.18], [8.202, 1.289, 9.244], [4.838, 3.961, 10.697], [1.189, 4.68, 8.235], [5.832, 3.13, 6.577], [3.194, 0.743, 18.141], [2.469, 7.542, 7.616], [9.342, 5.638, 5.688], [1.674, 6.328, 11.453], [4.773, 0.404, 11.877], [9.357, 4.074, 6.134], [6.7, 7.83, 8.6], [0.802, 9.751, 7.615], [0.917, 6.759, 10.086], [0.252, 5.694, 9.096], [4.373, 0.968, 6.036], [9.897, 6.681, 8.096], [2.63, 5.498, 6.153], [8.707, 4.481, 12.176], [3.447, 0.871, 9.038], [2.506, 8.706, 14.63], [0.536, 10.061, 10.351], [4.969, 4.145, 13.432], [10.302, 4.243, 14.792], [7.42, 2.819, 6.857], [1.883, 1.278, 8.855], [5.153, 9.073, 15.174], [0.444, 3.66, 6.046], [4.423, 2.023, 8.473], [1.805, 4.212, 6.778], [0.62, 0.262, 8.854], [8.822, 9.926, 11.98], [3.784, 10.035, 8.176], [9.432, 7.019, 6.555], [6.34, 7.835, 7.023], [6.05, 9.908, 11.803], [9.895, 4.585, 9.914], [6.73, 6.918, 9.962], [2.152, 7.604, 12.269], [8.34, 2.939, 5.448], [7.462, 1.465, 7.79], [5.277, 6.643, 14.079], [3.809, 0.526, 10.562], [4.485, 3.262, 12.18], [4.656, 5.238, 14.637], [1.375, 8.216, 13.552], [3.541, 6.37, 7.201], [8.438, 3.956, 7.532], [7.584, 10.443, 9.826], [2.795, 9.296, 5.879], [8.422, 4.269, 10.58], [5.598, 9.187, 6.459], [3.824, 10.236, 12.996], [0.24, 7.899, 6.012], [10.393, 10.391, 11.844], [7.679, 3.111, 22.533], [7.993, 9.978, 18.95], [2.153, 4.306, 18.772], [3.091, 5.213, 15.035], [7.678, 10.112, 22.534], [3.84, 1.358, 23.031], [1.286, 2.46, 19.517], [1.175, 6.607, 24.126], [7.723, 1.36, 24.491], [10.207, 6.609, 22.732], [10.206, 3.108, 22.734], [7.813, 1.535, 18.279], [2.47, 4.857, 24.502], [1.175, 3.107, 24.126], [5.043, 9.813, 19.279], [1.068, 0.716, 16.091], [3.447, 8.442, 20.82], [7.722, 4.859, 24.489], [6.43, 3.106, 24.12], [1.354, 10.325, 19.508], [9.092, 4.858, 23.018], [5.428, 2.961, 20.193], [4.316, 7.538, 19.21], [6.869, 9.773, 20.539], [0.029, 1.357, 24.546], [3.883, 3.55, 19.157], [8.827, 2.236, 16.362], [5.283, 1.356, 24.552], [4.062, 1.452, 20.949], [3.864, 8.425, 17.482], [1.176, 10.106, 24.126], [0.028, 4.858, 24.548], [2.429, 6.611, 22.545], [0.007, 1.401, 12.302], [10.173, 3.118, 20.478], [8.134, 6.136, 18.855], [9.911, 9.73, 19.704], [10.205, 10.107, 22.735], [9.456, 1.273, 20.864], [8.762, 8.556, 20.932], [4.953, 10.107, 22.739], [6.429, 6.606, 24.12], [2.47, 1.36, 24.503], [5.282, 8.356, 24.551], [4.734, 10.261, 17.176], [9.093, 1.358, 23.019], [8.976, 4.939, 20.914], [2.428, 3.112, 22.543], [7.68, 6.611, 22.533], [7.036, 6.13, 20.562], [9.91, 0.677, 18.164], [2.47, 8.36, 24.5], [3.842, 8.357, 23.029], [6.094, 7.915, 20.566], [6.651, 5.19, 17.461], [5.282, 4.857, 24.551], [7.722, 8.359, 24.488], [6.714, 1.337, 20.102], [10.061, 6.174, 19.336], [3.226, 10.347, 20.196], [0.028, 8.356, 24.548], [4.954, 3.107, 22.739], [6.635, 3.352, 18.488], [6.43, 10.106, 24.121], [9.093, 8.357, 23.018], [7.832, 9.14, 14.656], [9.321, 3.308, 18.649], [2.863, 6.201, 18.688], [4.954, 6.606, 22.737], [3.84, 4.857, 23.03], [2.428, 10.113, 22.544], [5.857, 4.672, 21.078], [8.411, 4.963, 16.489], [0.06, 8.01, 18.927], [1.352, 3.092, 17.109], [9.397, 0.363, 14.91], [0.557, 9.51, 13.055], [1.1, 3.014, 11.041], [2.062, 6.981, 16.521], [0.385, 7.102, 14.206], [9.769, 3.804, 16.769], [5.597, 6.049, 18.922], [6.438, 0.745, 17.126], [3.697, 0.523, 15.509], [1.276, 1.179, 17.863], [9.69, 5.517, 13.586], [2.462, 2.709, 14.86], [5.361, 1.871, 12.194], [0.909, 4.868, 20.249], [6.772, 7.183, 16.613], [6.736, 7.702, 14.894], [0.367, 5.382, 17.663], [2.876, 5.404, 10.946], [8.178, 6.445, 14.088]]}, "structure_after_r2SCAN": {"cell_angstrom": [10.5, 10.5, 30.0], "elements": "O O O O O O Si O Si Si Si O O O O O Si Si Si O O O O O O Si Si Si O O O Si O O O O Si O O O O Si O O O O Si Si O O Si Si O O Si O O O O O Si Si Si Si O O O Si O O O Si O O Hf O O Hf O Hf O O O Hf O Hf O O O O Hf O Hf Hf Hf Hf O O O O O O Hf O O O Hf O Hf O O O O Hf O O Hf Hf O O O Hf O O Hf O Hf O O O Hf Hf O O O Hf Hf O O O O Hf O O O O O Sr O Sr Sr O Ta O O O Ta Ta Sr O O O Ta O O O", "tags": "1011100110110100010100100110001000010111100100001000111100111110010101012111221222212211122121112112112221111211222212122112211221112212211122211111111111111111111111", "positions_angstrom": [[8.065, 2.698, 10.128], [5.072, 6.774, 6.746], [7.466, 5.447, 9.94], [5.39, 4.768, 15.846], [0.668, 5.366, 12.235], [7.881, 7.636, 6.409], [1.552, 8.604, 6.751], [7.521, 7.922, 10.962], [4.233, 5.322, 10.062], [4.148, 9.952, 6.584], [3.771, 9.742, 14.498], [5.205, 6.585, 10.331], [2.979, 3.093, 6.653], [2.99, 2.824, 12.372], [3.766, 5.393, 8.476], [9.77, 1.144, 8.841], [4.413, 2.364, 6.885], [7.489, 9.539, 11.167], [8.202, 1.289, 9.244], [4.821, 3.922, 10.623], [1.189, 4.68, 8.235], [5.832, 3.13, 6.577], [3.0, 0.66, 18.069], [2.469, 7.542, 7.616], [9.342, 5.638, 5.688], [1.675, 6.338, 11.451], [4.774, 0.378, 11.855], [9.357, 4.074, 6.134], [6.7, 7.83, 8.6], [0.802, 9.751, 7.615], [0.946, 6.753, 10.06], [0.252, 5.694, 9.096], [4.373, 0.968, 6.036], [9.897, 6.681, 8.096], [2.63, 5.498, 6.153], [8.693, 4.468, 12.144], [3.447, 0.871, 9.038], [2.461, 8.702, 14.597], [0.538, 10.037, 10.33], [5.042, 4.161, 13.313], [10.271, 4.26, 14.758], [7.42, 2.819, 6.857], [1.883, 1.278, 8.855], [5.084, 9.057, 15.134], [0.444, 3.66, 6.046], [4.423, 2.023, 8.473], [1.805, 4.212, 6.778], [0.62, 0.262, 8.854], [8.824, 9.964, 11.939], [3.784, 10.035, 8.176], [9.432, 7.019, 6.555], [6.34, 7.835, 7.023], [6.031, 9.864, 11.75], [9.887, 4.581, 9.884], [6.747, 6.914, 9.963], [2.119, 7.645, 12.232], [8.34, 2.939, 5.448], [7.462, 1.465, 7.79], [5.211, 6.651, 13.943], [3.807, 0.507, 10.545], [4.516, 3.229, 12.129], [4.612, 5.232, 14.503], [1.335, 8.243, 13.518], [3.541, 6.37, 7.201], [8.438, 3.956, 7.532], [7.576, 10.438, 9.802], [2.795, 9.296, 5.879], [8.42, 4.264, 10.564], [5.598, 9.187, 6.459], [3.807, 10.221, 12.956], [0.24, 7.899, 6.012], [10.39, 10.426, 11.821], [7.41, 3.094, 22.433], [7.796, 9.98, 18.895], [1.977, 4.281, 18.707], [3.032, 5.186, 14.825], [7.409, 10.096, 22.434], [3.571, 1.341, 22.93], [1.113, 2.432, 19.431], [0.906, 6.59, 24.026], [7.453, 1.343, 24.39], [9.938, 6.592, 22.632], [9.937, 3.092, 22.634], [7.642, 1.544, 18.261], [2.2, 4.84, 24.402], [0.906, 3.09, 24.026], [4.855, 9.803, 19.215], [0.986, 0.74, 16.007], [3.231, 8.413, 20.72], [7.453, 4.842, 24.389], [6.16, 3.089, 24.02], [1.138, 10.334, 19.456], [8.823, 4.841, 22.918], [5.222, 2.948, 20.138], [4.144, 7.506, 19.135], [6.637, 9.752, 20.457], [-0.24, 1.34, 24.446], [3.72, 3.507, 19.024], [8.675, 2.246, 16.279], [5.014, 1.339, 24.451], [3.834, 1.438, 20.853], [3.757, 8.37, 17.386], [0.906, 10.089, 24.026], [-0.241, 4.841, 24.448], [2.16, 6.594, 22.444], [0.025, 1.449, 12.196], [10.012, 3.112, 20.422], [8.004, 6.118, 18.761], [9.7, 9.721, 19.654], [9.936, 10.09, 22.635], [9.238, 1.263, 20.721], [8.532, 8.509, 20.83], [4.684, 10.09, 22.638], [6.16, 6.589, 24.019], [2.201, 1.344, 24.403], [5.013, 8.339, 24.451], [4.604, 10.233, 17.149], [8.823, 1.341, 22.918], [8.778, 4.901, 20.811], [2.158, 3.095, 22.443], [7.411, 6.594, 22.433], [6.848, 6.116, 20.455], [9.742, 0.566, 18.0], [2.201, 8.342, 24.4], [3.572, 8.34, 22.929], [5.878, 7.887, 20.487], [6.56, 5.18, 17.381], [5.013, 4.84, 24.451], [7.452, 8.342, 24.388], [6.491, 1.324, 20.028], [9.909, 6.182, 19.295], [3.008, 10.319, 20.135], [-0.241, 8.339, 24.448], [4.684, 3.09, 22.638], [6.498, 3.365, 18.445], [6.16, 10.089, 24.02], [8.824, 8.34, 22.918], [7.712, 9.115, 14.443], [9.184, 3.255, 18.566], [2.713, 6.164, 18.617], [4.685, 6.589, 22.637], [3.571, 4.84, 22.93], [2.158, 10.096, 22.444], [5.618, 4.697, 20.964], [8.304, 4.953, 16.384], [-0.094, 8.013, 18.89], [1.202, 3.079, 17.039], [9.265, 0.24, 15.119], [0.539, 9.553, 13.035], [1.137, 3.074, 11.048], [2.001, 6.893, 16.414], [0.33, 7.133, 14.15], [9.64, 3.783, 16.715], [5.467, 6.067, 18.778], [6.292, 0.745, 17.074], [3.625, 0.53, 15.447], [1.104, 1.15, 17.815], [9.651, 5.526, 13.567], [2.373, 2.669, 14.842], [5.394, 1.84, 12.133], [0.744, 4.844, 20.188], [6.75, 7.204, 16.524], [6.65, 7.684, 14.804], [0.227, 5.369, 17.624], [2.902, 5.432, 10.967], [8.121, 6.424, 14.024]]}, "run_times": ["melt and quench of 2 cells with the learned potential PET-MAD, 64 runs (166 atoms): 3,141 to 6,192 s each on 4 vCPUs (AMD EPYC).", "r²SCAN relaxation, 128 runs (166 atoms): 117 to 1,399 s each on 16 vCPUs (AMD EPYC, Intel Xeon).", "HSE06 single point, 4 runs (166 atoms): 472 to 750 s each on 16 vCPUs (AMD EPYC, Intel Xeon)."]}